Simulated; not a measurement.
{"formula": "La2Ag3Au4", "space_group": "Fmmm", "property": "plasma frequency and Fermi velocity", "method": {"name": "r²SCAN", "program": "The DFT code and BoltzTraP2 26.3.1", "known_error": "In our tests on 28 metals, its plasma frequencies missed the measured ones by 13% in the median and were mostly too high, most of all in the magnets Fe and FeSn, at 1.7 and 2.6 times the measured."}, "notes": ["BoltzTraP2 interpolated the bands from 1240 irreducible k-points. The sums over the Fermi surface are at 300 K, without spin–orbit coupling. The plasma frequency is Drude's, unscreened. All electrons are taken to have one mean free path λ, which isn't calculated. Correlations that make electrons heavier are left out."], "structure": {"cell": {"a": 5.552, "b": 9.489, "c": 14.762}, "sites": [["La", "8i", 0, 0, 0.3543], ["Ag", "4a", 0, 0, 0], ["Ag", "8e", 0.25, 0.25, 0], ["Au", "16m", 0, 0.1633, 0.1694]], "relaxed_in": "r²SCAN", "starting_structure": "a calculated one from the Alexandria database"}, "values": {"plasma_frequency_eV": 3.9, "rms_fermi_velocity_1e5_m_per_s": 4.79, "resistivity_times_mean_free_path_1e-16_ohm_m2": 17.2, "lowest_plasma_frequency_eV": 3.67, "highest_plasma_frequency_eV": 4.02, "resistivity_times_mean_free_path_along_best_axis_1e-16_ohm_m2": 16.6, "resistivity_times_mean_free_path_along_worst_axis_1e-16_ohm_m2": 18.0}, "ground_state": {"method": "r²SCAN", "program": "dft", "energy_above_hull_meV_per_atom": 56, "magnetic_order": "none"}, "notes_on_the_results": {"notes": ["The plasma frequency is 4.02 eV along b, 3.99 along c and 3.67 along a, with a root mean square of 3.90. On their own k-mesh, these sums have 0.55 states per eV and atom at the Fermi level.", "The resistivity times λ is 16.6 × 10⁻¹⁶ Ω m² along b, 17.0 along c and 18.0 along a, with a harmonic mean of 17.2."]}, "run_times": {"this_property": ["r²SCAN single point with band energies, 8 runs (9 atoms, 245 k-points): from 12 s (bands at 88 k-points) to 28 s (bands at 620 k-points) on 16 vCPUs (AMD EPYC), summing to 2.8 min.", "BoltzTraP2, band interpolation and Boltzmann transport, 4 runs (9 atoms, 6 bands): from 6 s (88 irreducible k-points) to 12 s (1,240 irreducible k-points) on 4 vCPUs (AMD EPYC), summing to 30 s.", "Together these used 47 vCPU-minutes."]}}